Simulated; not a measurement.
{"formula": "La2Pd3Zn", "space_group": "Fmmm", "property": "relaxed structure and formation energy", "method": {"name": "r²SCAN", "program": "dft", "known_error": "On alloys and other crystals with few anions or none in our tests, it missed measured formation enthalpies by 0.05 eV per atom and volumes by 1.5% on average. Its competing phases and elements may have used any of our builds. Put on one zero, their energies agreed within 0.13 meV per atom in nine of ten, but about one magnetic run in fifty ended in another state."}, "notes": ["A learned potential took the relaxation's first steps, and DFT finished it. No distortion of lower symmetry was looked for, except any that an order of spins or orbitals brings, so the crystal may be unstable against one.", "The hull is built from a list of measured and predicted phases of these elements, in the same method. Most of those were relaxed by a learned potential and then loosely by DFT, which in a few left the potential's cell as it was.", "In our tests the cohesive energies of 22 transition metals missed by 0.4 eV per atom on average, and a compound carries its elements' errors in proportion.", "The states at the Fermi level are averaged over about 0.1 eV.", "A label such as La1 counts that element's sites, in the structure's order.", "The formation energy is relative to double hcp La, fcc Pd (ferromagnetic in r²SCAN, unlike the real metal; the moments lower that metal by about 10 meV per Pd atom) and hcp Zn.", "Our list of phases has no other structure of this formula, so none was compared."], "structure": {"cell": {"a": 7.71, "b": 9.196, "c": 15.243}, "sites": [["La", "8f", 0.25, 0.25, 0.25], ["La", "8g", 0.2474, 0, 0], ["Pd", "8i", 0, 0, 0.167], ["Pd", "16m", 0, 0.236, 0.4117], ["Zn", "8i", 0, 0, 0.3309]], "relaxed_in": "r²SCAN", "before_relaxation": {"source": "a calculated one from the Alexandria database", "space_group": "Fmmm", "cell": {"a": 7.576, "b": 9.054, "c": 15.879}, "sites": [["La", "8f", 0.25, 0.25, 0.25], ["La", "8g", 0.2469, 0, 0], ["Pd", "8i", 0, 0, 0.1742], ["Pd", "16m", 0, 0.2409, 0.4142], ["Zn", "8i", 0, 0, 0.334]]}}, "values": {"formation_energy_eV_per_atom": -0.768, "energy_above_hull_meV_per_atom": 40, "cohesive_energy_eV_per_atom": 4.37, "band_gap_eV": 0.0, "states_at_fermi_level_per_eV_per_atom": 0.66, "unenhanced_sommerfeld_coefficient_mJ_per_K2_per_mol_of_atoms": 1.56, "density_g_per_cm3": 8.14, "volume_Å3_per_atom": 22.52, "magnetic_order": "none", "dimensions_of_bonding": 3, "is_polar": false, "nearest_neighbours_Å": {"Pd–Zn": 2.5, "La–Pd": 3.13}, "neighbours": {"La1": "8 Pd (4 at 3.13 and 4 at 3.26 Å), 4 Zn at 3.24 Å and 2 La at 3.86 Å", "La2": "10 Pd (2 at 3.18, 4 at 3.21 and 4 at 3.37 Å), 2 Zn at 3.23 Å and 2 La at 3.82 and 3.89 Å", "Pd1": "1 Zn at 2.50 Å, 2 Pd at 2.71 Å and 6 La (2 at 3.18 and 4 at 3.26 Å)", "Pd2": "1 Zn at 2.50 Å, 2 Pd at 2.69 and 2.71 Å and 6 La (2 at 3.13, 2 at 3.21 and 2 at 3.37 Å)", "Zn": "3 Pd at 2.50 Å and 6 La (2 at 3.23 and 4 at 3.24 Å)"}, "lowest_mixture_of_other_formulas": [{"formula": "La6Pd13Zn4", "space_group": "Im-3m", "share_of_atoms": 0.548, "formation_energy_eV_per_atom": -0.825, "structure_is_from": "the Materials Project"}, {"formula": "LaPd", "space_group": "Cmcm", "share_of_atoms": 0.238, "formation_energy_eV_per_atom": -0.844, "structure_is_from": "the Materials Project"}, {"formula": "LaPdZn", "space_group": "Pnma", "share_of_atoms": 0.214, "formation_energy_eV_per_atom": -0.723, "structure_is_from": "the Materials Project"}], "energy_above_that_mixture_meV_per_atom": 40}, "notes_on_the_results": {"notes": ["No lower state came from starting with parallel or opposed spins."]}, "run_times": {"relaxation_and_ground_state": ["The learned potential PET-MAD, first guess at the structure, which DFT may not use (12 atoms): 11 s on 4 vCPUs (Intel Xeon).", "r²SCAN single point, 7 runs (12 atoms): from 17 s (36 k-points, spin-polarised) to 37 s (128 k-points, spin-polarised, light settings) on 4 vCPUs (Intel Xeon), summing to 3.3 min.", "r²SCAN single point, 5 runs: from 11 s (12 atoms, 400 k-points) to 31 s (24 atoms, 72 k-points, spin-polarised, light settings) on 16 vCPUs, summing to 93 s.", "r²SCAN relaxation, 2 runs (12 atoms): 11 s (189 k-points, 5 steps) and 26 s (400 k-points, 7 steps) on 16 vCPUs (AMD EPYC).", "r²SCAN single point with band energies (12 atoms, 189 k-points, bands at 137 k-points): 35 s on 16 vCPUs (Intel Xeon).", "Together these used 58 vCPU-minutes."]}}